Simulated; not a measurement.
{"formula": "SrLa2Ag2", "space_group": "P4/mbm", "property": "plasma frequency and Fermi velocity", "method": {"name": "r²SCAN", "program": "The DFT code and BoltzTraP2 26.3.1", "known_error": "In our tests on 28 metals, its plasma frequencies missed the measured ones by 13% in the median and were mostly too high, most of all in the magnets Fe and FeSn, at 1.7 and 2.6 times the measured."}, "notes": ["BoltzTraP2 interpolated the bands from 462 irreducible k-points. The sums over the Fermi surface are at 300 K, without spin–orbit coupling. The plasma frequency is Drude's, unscreened. All electrons are taken to have one mean free path λ, which isn't calculated. Correlations that make electrons heavier are left out."], "values": {"plasma_frequency_eV": 2.63, "rms_fermi_velocity_1e5_m_per_s": 2.58, "resistivity_times_mean_free_path_1e-16_ohm_m2": 20.0, "lowest_plasma_frequency_eV": 2.57, "highest_plasma_frequency_eV": 2.73, "resistivity_times_mean_free_path_along_best_axis_1e-16_ohm_m2": 17.6, "resistivity_times_mean_free_path_along_worst_axis_1e-16_ohm_m2": 21.5}, "structure": {"cell": {"a": 8.807, "c": 4.081}, "sites": [["Sr", "2a", 0, 0, 0], ["La", "4h", 0.1583, 0.6583, 0.5], ["Ag", "4g", 0.3748, 0.8748, 0]], "relaxed_in": "r²SCAN", "starting_structure": "a calculated one from the Alexandria database"}, "ground_state": {"method": "r²SCAN", "program": "dft", "energy_above_hull_meV_per_atom": 69, "magnetic_order": "none"}, "notes_on_the_results": {"notes": ["The plasma frequency is 2.57 eV in the ab plane and 2.73 along c, with a root mean square of 2.63. On their own k-mesh, these sums have 1.26 states per eV and atom at the Fermi level.", "The resistivity times λ is 21.5 × 10⁻¹⁶ Ω m² in the ab plane and 17.6 along c, with a harmonic mean of 20.0."]}, "run_times": {"this_property": ["r²SCAN single point with band energies (10 atoms, 160 k-points, bands at 36 k-points): 30 s on 4 vCPUs (Intel Xeon).", "r²SCAN single point with band energies, 6 runs (10 atoms, 160 k-points): from 15 s (bands at 80 k-points) to 60 s (bands at 320 k-points) on 16 vCPUs (Intel Xeon), summing to 2.9 min.", "BoltzTraP2, band interpolation and Boltzmann transport, 4 runs (10 atoms, 10 bands): from 2 s (36 irreducible k-points) to 4 s (462 irreducible k-points) on 4 vCPUs (Intel Xeon), summing to 12 s.", "Together these used 49 vCPU-minutes."]}}